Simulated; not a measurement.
{"formula": "CsTbCdSe3", "space_group": "Cmcm", "property": "relaxed structure and ground state", "method": {"name": "LAK", "program": "VASP 6.6.1", "in_general": "The crystal is relaxed with density functional theory in VASP, a plane-wave PAW code, using LAK, a meta-GGA functional, with spin. DFT starts from a learned potential's guess (PET-MAD or PET-OMat) where that lies near the starting structure, and from the starting structure too where the guess goes far. A few collinear magnetic orders are tried wherever a moment survives, and the relaxation keeps the starting symmetry unless such an order lowers it. All this is at 0 K, for perfectly ordered crystals, without zero-point energy, spin–orbit coupling, a Hubbard U or long-range dispersion forces. VASP gives the energies, forces and stresses, and our own optimiser moves the atoms and the cell, with the stress corrected for the finite cutoff.", "caveats": ["Holding 4f in the core can leave false steps in formation energy against La and Lu, which keep it in the valence. We haven't measured them in LAK. A frozen 4f shell overstates the lanthanides' contraction. In our r²SCAN tests against measured cells, insulators' volumes were typically 2% too large with Pr or Nd and 1 to 2% too small with Dy to Tm, against 0.5% too large with Y, La or Lu.", "Our PAW files hold the 4f electrons of Tb in the core, as those of a trivalent ion, so its 4f moments and levels are left out unless a method treats that shell by name."]}, "notes": ["Tb is calculated as trivalent, with its 4f electrons held in the core, so their moment and levels are left out.", "Holding 4f in the core can leave false steps in formation energy against La and Lu, which keep it in the valence. We haven't measured them in LAK. A frozen 4f shell overstates the lanthanides' contraction. In our r²SCAN tests against measured cells, insulators' volumes were typically 2% too large with Pr or Nd and 1 to 2% too small with Dy to Tm, against 0.5% too large with Y, La or Lu."], "structure": {"cell": {"a": 4.348, "b": 16.147, "c": 11.337}, "sites": [["Cs", "4c", 0, 0.2593, 0.25], ["Tb", "4a", 0, 0, 0], ["Cd", "4c", 0, 0.5434, 0.25], ["Se", "4c", 0, 0.9424, 0.25], ["Se", "8f", 0, 0.3807, 0.545]], "relaxed_in": "LAK", "starting_structure": "a measured one from the Crystallography Open Database", "before_relaxation": {"space_group": "Cmcm", "cell": {"a": 4.261, "b": 15.832, "c": 11.11}, "sites": [["Cs", "4c", 0, 0.2574, 0.25], ["Tb", "4a", 0, 0, 0], ["Cd", "4c", 0, 0.5416, 0.25], ["Se", "4c", 0, 0.9402, 0.25], ["Se", "8f", 0, 0.3793, 0.546]]}}, "values": {"volume_Å3_per_atom": 33.16, "density_g_per_cm3": 5.35, "formation_energy_eV_per_atom": -1.569, "band_gap_eV": 2.87, "least_direct_gap_eV": 2.87, "magnetic_order_without_4f_moments": "none"}, "measured": ["Measured at 153 K: a = 4.261 Å, b = 15.832 Å and c = 11.110 Å (Mitchell et al., Inorganic Chemistry, 2003; COD 4313793). The relaxed volume is 6.2% larger. In the measured cell, the relaxed fractional coordinates put every atom within 0.04 Å of its measured place."], "notes_on_the_results": {"notes": ["Relaxed CsTbCdSe₃: space group Cmcm, 12 atoms in the primitive cell, 33.16 Å³ per atom, 5.35 g/cm³", "Neighbours: Cs has 8 Se (2 at 3.67, 2 at 3.88 and 4 at 3.90 Å). Tb has 6 Se (4 at 2.95 and 2 at 2.98 Å) [TbSe₆ octahedron, angles 85 to 95°]. Cd has 4 Se (2 at 2.63 and 2 at 2.72 Å) [CdSe₄ tetrahedron, angles 106 to 124°]. Se1 has 2 Cd at 2.72 Å, 2 Tb at 2.98 Å and 2 Cs at 3.67 Å. Se2 has 1 Cd at 2.63 Å, 2 Tb at 2.95 Å and 3 Cs (1 at 3.88 and 2 at 3.90 Å). The shortest Tb–Cd distance is 3.64 Å.", "Formation energy: −1.569 eV per atom, from bcc Cs (space group Im-3m), hcp Tb (space group P6_3/mmc, with weak ferromagnetic 5d moments in LAK), hcp Cd (space group P6_3/mmc) and trigonal Se (space group P3_121).", "Magnetism: no moments survive from a start with parallel spins. Tb's 4f moment is left out, since its 4f electrons are held in the core.", "Band gap (LAK): 2.87 eV, direct, at Γ."]}, "run_times": {"this_calculation": ["VASP, LAK single point, 2 runs (12 atoms): 4.3 min (81 k-points) and 4.7 min (20 k-points, spin-polarised, light settings) on 4 vCPUs (AMD EPYC).", "The learned potential PET-OMat, finite-difference Hessian to precondition DFT's relaxation (12 atoms): 11 s on 4 vCPUs (AMD EPYC).", "VASP, LAK relaxation (12 atoms, 20 k-points, 6 steps): 4.6 min on 16 vCPUs (AMD EPYC).", "VASP, LAK single point with band energies (12 atoms, 24 k-points, bands at 57 k-points): 13 min on 4 vCPUs (AMD EPYC).", "Together these used 2.7 vCPU-hours."]}}